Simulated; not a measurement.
{"formula": "V2W3Cr", "space_group": "Cmmm", "property": "electric field gradients and quadrupole couplings", "method": {"name": "r²SCAN", "program": "dft", "known_error": "In our tests on 74 crystals, 83 quadrupole couplings of various elements lay typically 10% from the measured ones, and within 25% four times in five, though small ones can be far off."}, "notes": ["Spin–orbit coupling is left out, which can move the gradients at and beside W. In our tests it moved some heavy elements' by next to nothing, and Bi's in Bi₂Se₃ by over half.", "The remaining notes are on the crystal's structure and ground state.", "r²SCAN puts the magnetic metals Cr, Fe and Co too low in energy beside many of their compounds, so one that has been made can seem unstable, most of all where that element is among its competing phases."], "caution": "Some of these results are doubtful; see the notes after them.", "structure": {"cell": {"a": 4.306, "b": 12.922, "c": 6.102}, "sites": [["V", "2a", 0, 0, 0], ["V", "2d", 0, 0, 0.5], ["V", "4i", 0, 0.3329, 0], ["W", "4l", 0, 0.5, 0.2523], ["W", "8n", 0, 0.1677, 0.2534], ["Cr", "4j", 0, 0.3333, 0.5]], "relaxed_in": "r²SCAN", "starting_structure": "a calculated one from the Alexandria database"}, "values": {"sites": null}, "ground_state": {"method": "r²SCAN", "program": "dft", "energy_above_hull_meV_per_atom": 56, "magnetic_order": "none"}, "notes_on_the_results": {"notes": ["The gradients are for atoms at rest. Vzz is the tensor's principal value of largest size, in 10²¹ V/m², and η its asymmetry. C_Q is the size of eQVzz/h, for ⁵¹V, which has spin 7/2 and Q = −52 mb (Stone, IAEA, INDC(NDS)-0833, 2021). A site's number counts its element's sites in the structure's order. None is given as a value, since a gradient at V didn't settle.", "The gradient at V1 didn't settle, since its Vzz of about +0.18 changes by 0.05 on a coarser mesh of k-points.", "At V2, Vzz = −0.83 along c and η = 0.05, so ⁵¹V has C_Q = 1.04 MHz and its highest NQR line at 0.223 MHz. A coarser mesh of k-points changes it by 6%.", "At V3, Vzz = +1.01 along c and η = 0.05, so ⁵¹V has C_Q = 1.27 MHz and its highest NQR line at 0.273 MHz. A coarser mesh of k-points changes it by 5%.", "By Löwdin's projections, V2's d orbitals hold 4.00 electrons, and dxy + dx²−y² − (dxz + dyz)/2 − dz² is −0.02, with z along the axis of Vzz; V3's d orbitals hold 3.98 electrons, and dxy + dx²−y² − (dxz + dyz)/2 − dz² is +0.02, with z along the axis of Vzz. These counts move charge from anions to cations, so they compare only between sites with like neighbours, and to about 0.03 electron. A positive imbalance makes Vzz more positive, but uneven p orbitals, which aren't counted, often outweigh it.", "Vzz at other sites: W1 +1.36 (with η = 0.95, so of unsure sign), W2 +1.84, Cr −0.58.", "At another element's site that isn't called unsure, a coarser mesh of k-points may change the gradient by up to a quarter, or by 0.04 × 10²¹ V/m² where it is small."]}, "run_times": {"this_property": ["r²SCAN single point with electric field gradients, 2 runs (12 atoms): 17 s (540 k-points) and 18 s (1,050 k-points) on 16 vCPUs (Intel Xeon).", "r²SCAN single point (12 atoms, 540 k-points): 19 s on 16 vCPUs (Intel Xeon).", "Together these used 14 vCPU-minutes."]}}